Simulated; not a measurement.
{"formula": "Eu3InO6", "space_group": "Cmc2_1", "property": "Mössbauer parameters", "of": {"nucleus": "151Eu"}, "method": {"name": "r²SCAN", "program": "dft", "known_error": "In our tests its isomer shifts missed 26 measured ones by 1.3 mm/s on average, of a range of 14."}, "notes": ["The parameters are for atoms at rest. Velocities are for the γ ray of 21.54 keV. The coupling is eQVzz, for the ground level's tabulated quadrupole moment Q of +903 mb (Stone, IAEA, INDC(NDS)-0833, 2021). A site's number counts its element's sites in the structure's order.", "The isomer shift is against EuF₃, from the density at the nucleus by a straight line that is fitted to the measured shifts of 26 sites. It spreads the shifts of Eu(II) about half as widely again as they are measured. For Eu(III) it has held only in oxides and a fluoride. Beside Cl and Br, r²SCAN left that ion partly divalent, and its shift 4 mm/s too low. We haven't compared this nucleus's calculated couplings with measured ones.", "Spin–orbit coupling is left out, which can move the gradients at and beside Eu and In. In our tests it moved some heavy elements' by next to nothing, and Bi's in Bi₂Se₃ by over half.", "The gradients are those of the magnetic state, whose order, uneven filling of the orbitals or slight distortion can give a site a gradient or an asymmetry that the structure's symmetry forbids.", "The line was fitted to shifts from −13.6 to +0.8 mm/s, so one outside that range may be further off.", "The remaining notes are on the crystal's structure and ground state.", "r²SCAN puts Eu's filled 4f levels too high, which narrows the gap of a compound of divalent Eu or closes it, and its volume can be 5% too small. It also binds trivalent Eu too weakly, by about 0.6 eV for each Eu atom beyond its usual error, in our test against measurement.", "Beside the open 4f shell of trivalent Ce, Eu or Yb, the gap in r²SCAN usually opens at the 4f levels, and was 4 to 8 times too narrow in our tests on five oxides.", "r²SCAN can choose the wrong magnetic order, or give one to a crystal that really has none."], "caution": "The crystal's structure or ground state is in some doubt; see the notes after the results.", "values": {"sites": {"Eu1": {"isomer_shift_mm_per_s": 1.5, "quadrupole_coupling_mm_per_s": null}, "Eu2": {"isomer_shift_mm_per_s": 1.5, "quadrupole_coupling_mm_per_s": null}}, "mean_isomer_shift_mm_per_s": 1.5}, "structure": {"cell": {"a": 9.067, "b": 11.415, "c": 5.658}, "sites": [["Eu", "4a", 0, 0.1032, 0], ["Eu", "8b", 0.196, 0.393, 0.0467], ["In", "4a", 0, 0.3183, 0.5688], ["O", "4a", 0, 0.2814, 0.22], ["O", "4a", 0, 0.473, 0.7625], ["O", "8b", 0.1612, 0.2346, 0.7711], ["O", "8b", 0.1603, 0.0172, 0.2738]], "relaxed_in": "r²SCAN", "starting_structure": "a guess, made by putting other elements into a known structure and scaling its cell"}, "ground_state": {"method": "r²SCAN", "program": "dft", "energy_above_hull_meV_per_atom": 51, "magnetic_order": "ferromagnetic"}, "notes_on_the_results": {"notes": ["At Eu1 the calculation gives a quadrupole coupling eQVzz of −4.76 mm/s, from Vzz = −3.79 towards a neighbouring O and η = 0.86, with Vzz in 10²¹ V/m².", "At Eu2 the calculation gives a quadrupole coupling eQVzz of +14.35 mm/s, from Vzz = +11.4 at 68° to its shortest bond (to O) and η = 0.79, with Vzz in 10²¹ V/m².", "No quadrupole coupling is given as a value, since the f shell isn't half full, and this calculation can't be relied on for which of its orbitals are filled.", "No hyperfine field is given, since in our tests at Eu and Gd its contact part was 3 to 8 times the whole measured field.", "The remaining notes are on the crystal's structure and ground state.", "Another structure of this formula, one built by analogy in space group R-3, lies 16 meV per atom below the crystal.", "Its Eu has a moment of about 6 μB, which marks it as trivalent, or nearly so. The real trivalent ion has no moment in its ground state, since its orbital moment, which is left out here, cancels its spin. r²SCAN also puts its one empty majority-spin 4f level at or just above the Fermi level, which closes any real gap or makes it far too narrow."]}, "run_times": {"this_property": ["r²SCAN single point with electric field gradients (20 atoms, 128 k-points, spin-polarised): 57 s on 16 vCPUs (AMD EPYC)."]}}